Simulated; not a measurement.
{"formula": "Ba2Mg4Sn3Sb", "space_group": "P-4m2", "property": "orbital make-up of the electronic states", "method": {"name": "r²SCAN, with Löwdin's projections of the states", "program": "our DFT code", "known_error": "In our tests on 61 crystals, our DFT code and VASP agreed within 0.05 eV on a centre and 1 point on a share nine times in ten, but another choice of orbitals often changes a share by 10 to 60% of itself, and typically moves a centre by 0.1 eV, or by 0.3 for an early metal's d and 0.7 for a metal's p."}, "notes": ["Our DFT code projects the states on free atoms' orbitals, made orthogonal by Löwdin's method, and our own script averages over energy, so counts and shares are approximate.", "A shell's centre is the mean energy of the middle 80% of its filled states, over all its element's atoms, and its marks are the means around their 10% and 90% points. Its count includes its share of the bonds, so a formally empty shell has one too.", "Energies are from the Fermi level, and states are counted down to −17 eV. A shell may have gaps between its marks, so its centre is a mean and needn't be a level. Weight in a distant band can pull a mark far out, and the centre too.", "Densities of states are of both spins, and are converged to about 5%, except beside narrow peaks and in dips. Those at the Fermi level are averaged over about 0.1 eV, so beside a steep edge they take in its tail.", "The rest of the states lies in shells that aren't named, such as most elements' outer s, or in no orbital, as between the atoms. Most metals' empty p shells aren't projected on, so their neighbours' counts and shares take in part of that weight.", "The empty d shell of Ba is projected on for the shares, and not for the counts.", "The d shell of Ba is wide enough to take in part of the neighbours' states, so its weight at the Fermi level can be too high.", "These states are calculated without spin–orbit coupling, which would split Ba 5p, Sb 5p and Sn 5p."], "values": {"filled_shells": {"Ba 5p": {"electrons_per_atom": 6.0, "centre_eV": -14.12, "lower_mark_eV": -14.2, "upper_mark_eV": -14.0}, "Sn 5s": {"electrons_per_atom": 1.7, "centre_eV": -7.22, "lower_mark_eV": -8.1, "upper_mark_eV": -4.1}, "Sn 5p": {"electrons_per_atom": 4.2, "centre_eV": -1.87, "lower_mark_eV": -3.9, "upper_mark_eV": -0.6}, "Sb 5s": {"electrons_per_atom": 1.8, "centre_eV": -9.53, "lower_mark_eV": -10.4, "upper_mark_eV": -4.7}, "Sb 5p": {"electrons_per_atom": 4.2, "centre_eV": -2.89, "lower_mark_eV": -5.3, "upper_mark_eV": -1.2}}, "states_at_the_fermi_level_per_eV_per_atom": 0.18, "mean_states_per_eV_per_atom_in_ranges_from_the_fermi_level": {"−1.5 to 0 eV": 0.51, "−0.3 to 0 eV": 0.23, "0 to 0.3 eV": 0.13, "0 to 1.5 eV": 0.27}, "shares_at_the_fermi_level_percent": {"Sn 5p": 64, "Sb 5p": 14, "Ba 5d": 11, "Sb 5s": 2, "Sn 5s": 2, "the rest": 7}, "states_at_the_fermi_level_per_eV_per_atom_of_its_element": {"Ba 5d": 0.095, "Sn 5s": 0.012, "Sn 5p": 0.38, "Sb 5s": 0.044, "Sb 5p": 0.24}}, "structure": {"cell": {"a": 4.973, "c": 11.91}, "sites": [["Ba", "2g", 0, 0.5, 0.2531], ["Mg", "1a", 0, 0, 0], ["Mg", "1b", 0.5, 0.5, 0], ["Mg", "2g", 0, 0.5, 0.6301], ["Sn", "1c", 0.5, 0.5, 0.5], ["Sn", "2g", 0, 0.5, 0.865], ["Sb", "1d", 0, 0, 0.5]], "relaxed_in": "r²SCAN", "starting_structure": "a calculated one from the Alexandria database"}, "ground_state": {"method": "r²SCAN", "program": "our DFT code", "energy_above_hull_meV_per_atom": 67, "magnetic_order": "none"}, "notes_on_the_results": {"notes": ["Within 1.5 eV of the Fermi level the density of states, per eV and atom and averaged over about 0.1 eV, is highest (0.83) at −1.45 eV. It stays above half of that from −2.23 to −0.73 eV, which reaches beyond those 1.5 eV. Within 1.5 eV of the Fermi level it is lowest (0.10) at +0.30 eV."]}, "run_times": {"this_property": ["Our DFT code, r²SCAN single point with density of states, 2 runs (10 atoms, 147 k-points, 1,014-point k-mesh for the density of states): 35 to 36 s each on 16 vCPUs (AMD EPYC).", "Of these, the runs added for the analysis of the shells (methods run: r²SCAN) used 9.6 vCPU-minutes.", "Of these, the runs added for the analysis of the Fermi level (methods run: r²SCAN) used 9.3 vCPU-minutes.", "A calculation may also rest on runs that weren't added for it."]}}